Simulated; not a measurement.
{"material": "amorphous Ge₁₇Ag₁₀Se₄₅S₂₈", "nominal_atomic_percent": {"Ag": 10.0, "Ge": 17.0, "S": 28.0, "Se": 45.0}, "how_its_cells_were_made": "The learned potential PET-MAD-S 1.6 cooled 6 melts of about 100 atoms (starting temperature 1100 to 1300 K) at 12 to 15 K/ps, under 1 GPa and with its pressure corrected to DFT's, to 45% of their starting temperature, and then to 300 K in a few ps. VASP, in r²SCAN+rVV10 without spin, then relaxed each glass's atoms and volume at 0 K. The melts were cooled under a load, which was chosen to bring six trial glasses near their measured densities. So fast a quench leaves more disorder than a real glass has, and the composition may really crystallise or unmix.", "cell": "Number 4 of 6. One cell's values scatter about the glass's.", "atoms_in_the_cell": {"Ag": 10, "Ge": 17, "S": 28, "Se": 45}, "structure": {"method": "A learned potential's quench, last relaxed in r²SCAN+rVV10 by our DFT code.", "cubic_cell_side_angstrom": 13.74, "positions_angstrom": {"Ag": [[11.04, 7.47, 2.93], [2.93, 12.19, 2.56], [10.68, 4.91, 4.02], [0.16, 12.54, 1.54], [11.37, 13.36, 0.15], [10.6, 7.68, 12.21], [13.46, 11.95, 12.35], [13.07, 8.26, 13.58], [4.3, 5.51, 2.57], [9.8, 10.32, 2.14]], "Ge": [[5.82, 2.7, 9.35], [1.91, 12.85, 9.24], [6.56, 8.4, 11.9], [1.96, 9.86, 7.3], [10.0, 11.56, 10.61], [5.22, 0.78, 1.64], [10.92, 0.72, 3.76], [0.4, 6.23, 10.61], [1.42, 12.28, 5.8], [2.11, 2.48, 1.97], [9.0, 8.86, 5.84], [9.81, 3.81, 13.43], [10.76, 1.85, 7.24], [3.27, 4.73, 10.0], [8.08, 2.69, 2.48], [7.33, 10.88, 9.49], [12.27, 0.48, 10.13]], "S": [[11.05, 5.59, 0.22], [11.07, 3.89, 6.3], [7.38, 5.04, 11.35], [12.93, 7.99, 11.14], [12.94, 5.63, 3.27], [8.73, 1.13, 7.82], [3.18, 0.84, 0.77], [10.77, 0.97, 11.82], [0.13, 10.48, 6.13], [5.49, 2.36, 11.51], [7.78, 4.81, 13.33], [3.38, 11.27, 6.27], [2.62, 6.75, 10.69], [10.82, 6.18, 9.07], [8.03, 12.65, 10.67], [9.11, 8.56, 0.31], [1.2, 13.3, 3.91], [7.99, 12.67, 1.59], [5.2, 4.82, 8.88], [7.68, 9.8, 13.22], [5.93, 2.87, 1.88], [10.68, 3.07, 11.53], [12.22, 2.3, 8.87], [1.07, 0.09, 7.43], [0.93, 8.46, 2.73], [9.2, 9.68, 9.64], [9.46, 1.96, 0.89], [4.03, 7.74, 5.43]], "Se": [[6.48, 13.28, 0.05], [11.32, 12.46, 2.6], [5.59, 9.16, 6.11], [8.6, 8.4, 3.58], [13.64, 1.61, 1.32], [1.21, 10.55, 0.16], [2.69, 7.58, 7.19], [9.16, 11.21, 6.37], [8.19, 7.03, 10.76], [4.97, 7.0, 13.07], [5.4, 13.48, 3.82], [5.93, 3.56, 5.48], [5.78, 7.39, 1.53], [7.22, 5.37, 4.95], [6.85, 11.67, 3.18], [5.41, 9.76, 10.3], [11.6, 0.09, 5.94], [8.65, 1.36, 4.32], [3.28, 10.84, 12.82], [7.28, 7.91, 7.23], [1.59, 3.7, 8.67], [9.7, 5.3, 7.53], [11.05, 11.06, 12.6], [0.19, 5.57, 8.31], [4.64, 10.86, 1.06], [1.58, 10.53, 9.59], [12.67, 9.36, 2.13], [11.2, 7.92, 5.97], [8.19, 2.56, 9.46], [7.03, 11.63, 7.19], [0.12, 4.25, 11.89], [3.7, 4.28, 4.86], [4.28, 13.19, 9.5], [4.11, 8.93, 2.29], [11.92, 8.1, 8.16], [0.74, 0.25, 11.07], [2.38, 4.59, 1.12], [4.62, 1.18, 7.94], [13.37, 5.13, 0.31], [8.42, 5.03, 2.79], [12.37, 2.55, 3.12], [0.53, 7.02, 4.33], [11.56, 12.32, 8.97], [3.39, 3.07, 11.72], [2.65, 2.2, 4.34]]}}, "density": {"method": "The volume that VASP's r²SCAN+rVV10 gave after the learned potential's quench.", "known_error": "It was about 4% under the measured density in 32 chalcogenide glasses and films.", "g_per_cm3": 4.33}, "thermal_conductivity": {"method": "Calculated by the harmonic theory of Allen and Feldman, in r²SCAN+rVV10 without spin, by our plane-wave PAW DFT code. That relaxed the cell's atoms again at its volume, to 0.003 eV/Å, and found its force constants by perturbation theory, at 420 eV and Γ. They were interpolated to 4×4×4 wavevectors, with the long-ranged forces of the Born charges. A mode's diffusivity sums its couplings to the others by the heat flux, and we gave that sum's delta function a Gaussian's standard deviation of 0.47 meV, which is four spacings of the lower half of the modes. The modes have Bose–Einstein statistics, and the structure is frozen at every temperature. Anharmonicity, the long free paths of sound waves, any electrons' heat and a film's interfaces are left out.", "known_error": "It usually reads low, and it failed its check on changes. For about 35 chalcogenide glasses and films at room temperature, it gave a median of about 0.75 of the measured value, and 0.6 to 1.15 for eight in ten. Most bulk selenides read about 0.7, as did Ge₂Sb₂Te₅, the best-measured film, while one laboratory's films and two Te-rich glasses mostly read high. It followed the changes among bulk Ge–Ga–Se glasses, but among like tellurides it did worse than assuming none. Other temperatures are unchecked, and many such glasses soften or crystallise below 600 K.", "at_300_k_w_per_m_k": 0.159, "along_x_y_and_z_at_300_k_w_per_m_k": [0.183, 0.151, 0.143], "by_temperature_w_per_m_k": {"100 K": 0.142, "150 K": 0.151, "200 K": 0.156, "250 K": 0.158, "300 K": 0.159, "400 K": 0.16, "500 K": 0.161, "600 K": 0.161}}, "dielectric_response": {"method": "Perturbation theory in r²SCAN+rVV10 by our DFT code, on one shifted k-point, with the ions' part from the harmonic modes at Γ. One soft mode can dominate that part in a cell.", "known_error": "These weren't checked against measurements, and defect levels in a quenched cell's gap can inflate them. In 99 chalcogenide cells the electronic constant was a median 6% above that of a method in VASP, and the static one 9%. In this cell, the program warned that the k-points may be too few for this response.", "electronic_dielectric_constant": 7.52, "static_dielectric_constant": 11.2, "mean_born_charges_e": {"Ag": 0.95, "Ge": 2.61, "S": -1.19, "Se": -0.46}}, "run_times": ["r²SCAN+rVV10 relaxation, perturbation theory with a field and Allen–Feldman sums in our DFT code (100 atoms): 2,688 s on 16 vCPUs (AMD EPYC)."]}